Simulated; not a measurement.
{"formula": "Sc2Mg2CuAu2Zn", "space_group": "P-4m2", "property": "surface energy and work function", "of": {"face": "(1 0 1)", "terminations": ["CuZn, with 2 Sc at 0.95 Å beneath it as cut", "2 Mg, with 2 Au at 0.94 Å beneath it as cut"]}, "method": {"name": "r²SCAN on a slab", "program": "dft", "known_error": "In our r²SCAN tests, work functions were 0.2 eV too low on average and up to 0.7 (37 faces of 16 crystals), and five elements' mean surface energies within 21% of measurement; compounds' are untested."}, "notes": ["The surface stress is rough: in our test on one face of a metal, it went from 0.8 to 1.9 N/m with the mesh and the thickness.", "The slab's two sides differ, so its energy and stress are their means, and any pair of numbers is in the order of the terminations.", "The slab is bare and stoichiometric. A learned potential (PET-OMat) chose its cut and starting positions, from which r²SCAN relaxed it, with its middle held. A reconstruction may have been missed, and no other thickness was tried.", "The values leave out spin–orbit coupling."], "structure": {"cell": {"a": 4.621, "c": 6.576}, "sites": [["Sc", "2g", 0, 0.5, 0.245], ["Mg", "2g", 0, 0.5, 0.7536], ["Cu", "1a", 0, 0, 0], ["Au", "1b", 0.5, 0.5, 0], ["Au", "1d", 0, 0, 0.5], ["Zn", "1c", 0.5, 0.5, 0.5]], "relaxed_in": "r²SCAN", "starting_structure": "a calculated one from the Open Quantum Materials Database", "slab": {"atoms": 24, "thickness_A": 11.3, "surface_cell": {"a": 4.62, "b": 8.04, "gamma": 90.0}}}, "values": {"mean_surface_energy_J_per_m2": 1.29, "work_function_eV": [3.85, 3.46], "mean_tensile_surface_stress_averaged_over_directions_N_per_m": 0.5, "outer_atoms_move_out_from_slab_middle_A": [{"Cu": -0.52, "Zn": -0.33}, {"Mg": -0.05}]}, "ground_state": {"method": "r²SCAN", "program": "dft", "energy_above_hull_meV_per_atom": 17, "magnetic_order": "none"}, "notes_on_the_results": {"notes": ["The cut breaks 16.2 Sc–Mg (3.23 to 3.34 Å), 8.1 Au–Zn (3.27 to 3.29 Å), 8.1 Cu–Au (3.27 to 3.29 Å), 8.1 Mg–Cu (2.82 Å), 8.1 Mg–Zn (2.85 Å), 5.4 Mg–Au (2.82 to 2.85 Å), 5.4 Sc–Au (2.82 to 2.85 Å), 2.7 Sc–Cu (2.82 Å) and 2.7 Sc–Zn (2.85 Å) bonds per nm², for the two new faces together.", "Another cut of this face gives 1.31 J/m², as the mean of its two sides."]}, "run_times": {"this_property": ["The learned potential PET-OMat, first guess at the structure, which DFT may not use (8 atoms): 9 s on 4 vCPUs (AMD EPYC).", "The learned potential PET-OMat, screening and relaxations of candidate slabs, 4 runs (at most 112 atoms): from 21 s (1 face) to 4.4 min (13 faces) on 16 vCPUs, summing to 5.8 min.", "r²SCAN relaxation in a fixed cell, 6 runs (cell with vacuum): from 31 s (16 atoms, 64 k-points, 4 steps) to 2.1 min (48 atoms, 20 k-points, 5 steps) on 16 vCPUs, summing to 7.2 min.", "r²SCAN single point, 9 runs: from 17 s (16 atoms, 810 k-points) to 2.0 min (48 atoms, 42 k-points, cell with vacuum) on 16 vCPUs, summing to 7.7 min.", "r²SCAN single point, 3 runs (8 atoms): from 34 s (1,440 k-points) to 83 s (1,512 k-points) on 4 vCPUs (AMD EPYC), summing to 2.9 min.", "Together these used 5.7 vCPU-hours.", "These runs were for 6 cuts of its faces together."]}}